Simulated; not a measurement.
{"formula": "Au4Ga2Sn5", "space_group": "C2/m", "property": "Bader charges", "method": {"name": "r²SCAN, with Bader's analysis of the density", "program": "our DFT code", "known_error": "In our tests on over 100 crystals, our DFT code's and VASP's mean charges of an element differed by 0.01 e in the median, and by about 0.3 e at most, in perchlorates, where our DFT code's match a calculation with all the electrons."}, "notes": ["Sites are numbered by element in the order of the structure's list, and are given only where an element's atoms differ by 0.05 e or more.", "A Bader charge is not an oxidation state: in a salt it's usually smaller, and in an alloy it also counts how the atoms share the space.", "Our own script averages the atoms' charges, and gives any maximum of the density on a bond between two like atoms of a non-metal or metalloid to those atoms.", "Electrons between the atoms, as in an electride, count as an atom's unless the density has a maximum there.", "The values leave out spin–orbit coupling.", "The remaining notes are on the crystal's structure and ground state.", "r²SCAN puts grey tin, the reference for Sn, about 0.1 eV per atom too far below white tin, the metal (against the real difference in Mehl et al., arXiv:2010.07168). So a metal's formation energy can be about 0.1 eV too high for each Sn atom, as our fit to measured intermetallics also finds, with a wide scatter. That changes its energy above the hull only where elemental Sn is a competing phase."], "values": {"mean_charges_e": {"Au": -0.9, "Ga": 0.57, "Sn": 0.5}, "charges_of_unlike_sites_e": {"Sn1": 0.17, "Sn2": 0.63, "Sn3": 0.53}, "mean_basin_volumes_Å3": {"Au": 25.1, "Ga": 16.4, "Sn": 23.0}}, "structure": {"cell": {"a": 15.705, "b": 3.935, "c": 10.029, "beta": 126.86}, "sites": [["Au", "4i", 0.168, 0, 0.7547], ["Au", "4i", 0.4002, 0, 0.6837], ["Ga", "4i", 0.0421, 0, 0.4156], ["Sn", "2a", 0, 0, 0], ["Sn", "4i", 0.2426, 0, 0.3332], ["Sn", "4i", 0.37, 0, 0.0791]], "relaxed_in": "r²SCAN", "starting_structure": "a calculated one from the Alexandria database"}, "ground_state": {"method": "r²SCAN", "program": "our DFT code", "energy_above_hull_meV_per_atom": 77, "magnetic_order": "none"}, "notes_on_the_results": {"notes": ["The remaining notes are on the crystal's structure and ground state.", "The crystal's relaxation began in space group P-1 with 11 atoms in the primitive cell, and ended within 0.03 Å of the higher symmetry of space group C2/m."]}, "run_times": {"this_property": ["Our DFT code, r²SCAN single point with Bader charges (11 atoms, 390 k-points): 30 s on 16 vCPUs (AMD EPYC)."]}}